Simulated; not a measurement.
{"formula": "Cs4BeBi2", "space_group": "R-3m", "property": "Bader charges", "method": {"name": "r²SCAN+rVV10, with Bader's analysis of the density", "program": "our DFT code", "known_error": "In our tests on over 100 crystals, our DFT code's and VASP's mean charges of an element differed by 0.01 e in the median, and by about 0.3 e at most, in perchlorates, where our DFT code's match a calculation with all the electrons."}, "notes": ["A Bader charge is not an oxidation state: in a salt it's usually smaller, and in an alloy it also counts how the atoms share the space.", "Our own script averages the atoms' charges, and gives any maximum of the density on a bond between two like atoms of a non-metal or metalloid to those atoms.", "The values leave out spin–orbit coupling.", "The remaining notes are on the crystal's structure and ground state.", "Without spin–orbit coupling, the gap in r²SCAN+rVV10 of a compound of Pb, Bi or Po can be far wider than the real one, as it is in PbTe and Bi₂Te₃.", "With spin–orbit coupling a gap in r²SCAN+rVV10 is usually too narrow, so it needn't be nearer the real one than the gap without."], "values": {"mean_charges_e": {"Cs": 0.69, "Be": 1.26, "Bi": -2.0}, "mean_basin_volumes_Å3": {"Cs": 45.1, "Be": 7.5, "Bi": 74.2}}, "structure": {"cell": {"a": 6.458, "c": 29.758}, "sites": [["Cs", "6c", 0, 0, 0.2077], ["Cs", "6c", 0, 0, 0.3625], ["Be", "3a", 0, 0, 0], ["Bi", "6c", 0, 0, 0.0785]], "relaxed_in": "r²SCAN+rVV10", "starting_structure": "a calculated one from the Alexandria database"}, "ground_state": {"method": "r²SCAN+rVV10", "program": "our DFT code", "energy_above_hull_meV_per_atom": 45, "magnetic_order": "none"}, "notes_on_the_results": {"notes": ["The basins leave out 6% of the cell, where the density is under 0.001 electrons per bohr³."]}, "run_times": {"this_property": ["Our DFT code, r²SCAN+rVV10 single point with Bader charges (7 atoms, 108 k-points): 18 s on 4 vCPUs (Intel Xeon)."]}}